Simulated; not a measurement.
{"step": "HCl* → Cl* + H*", "covered_by": "Cl*, 8 in the cell, or 5.2 a nm²", "face": "TaSi₂(10-12)", "about": "Part of a network of reactions for the thermal atomic layer deposition of TaSi2 on itself. The slab was cut from the crystal at rev-vdW-DF2's lattice (a = 4.800, c = 6.586 Å), and is 7.6 Å thick, with its lowest 52% of atoms held and Si outermost. In rev-vdW-DF2 it had the lowest surface energy of 24 endings of 6 low-index faces that aren't polar, each in its smallest cell, at chemical potentials midway between those of the film's equilibria with its two neighbouring solids. In rev-vdW-DF2's tests of this slab with Cl, CO and an adatom, a finer k-mesh than the energies' moved an energy of adsorption by up to 0.009 eV (0.6%), a wider cell (where the site was the same) by 0.01 eV (0.7%), and more held layers by 0.06 eV (3.8%), where the percentages are of those energies' mean size.", "method": "Plane-wave PAW DFT in our DFT code. rev-vdW-DF2 made the structures and vibrations, from starts that learned potentials proposed, and r²SCAN+rVV10, optB88-vdW and RPBE are single points on those structures. optB88-vdW is close kin to rev-vdW-DF2, so their agreement shows little. RPBE has no dispersion, so it binds large fragments too weakly, to the slab and to each other. A star marks what is adsorbed. Energies are electronic, with no zero-point energy unless they say so. PET-MAD ran with D3 dispersion. The slab is Ta27Si60, with its lowest 45 atoms held, in a cell of 1.53 nm² by 25 Å, with a dipole correction. Its k-mesh is 2×2 shifted for structures and 3×3 shifted for energies, which are extrapolated from a Gaussian smearing of 0.2 eV. Each energy had a search for lower electronic states. rev-vdW-DF2's also tested for a magnet, and the other methods have spin only where it found one. In a bond or a structure the slab's atoms are marked (s) and the layer's (l), and z is from the slab's highest atom under the layer alone. Atoms count as bonded within 1.22 times the sum of their covalent radii plus 0.1 Å, and hollows of different stacking aren't told apart. Wavenumbers are with the slab held still, so by the reduced mass the stretch of a bond to one of its atoms is too low, by up to about half where that atom is much the lighter. The layer is held still too, so the stretch of a heavy atom's bond to one of its light atoms can be several times too low. The layer's copies are spectators, and whatever the equation names is added to them. Every structure has that same count, which stay whole on the slab but are arranged anew, and its energy is taken against the layer alone, as its own search arranged it, which needn't be the lowest way. What is added can squeeze the spectators into the rest of a small cell, which can cost more than on a wide face at this coverage. Only a metal atom that is added, bare or in a complex, may bond to spectators, and not if one of its ligands is their like. Any other bond to one counts as another species, and so as another step. Whether such a layer would form, or last at a process's temperature, isn't tested here. Each reactant and product is at its lowest found, in a cell of its own with the whole layer.", "the_layer_alone_in_rev-vdW-DF2": {"copies_by_their_bonds": {"Cl to 1 Si and 1 Ta": 6, "Cl to 1 Si": 2}}, "search": "The learned potential PET-MAD began 18 scans and 40 guesses with the bonds half made, tried tops in 96 further arrangements of the spectators, and refined the lowest. DFT tried 3 of its lowest paths, and a lower one may exist. Moves between sites, of the spectators too, are taken to be faster than the step.", "known_errors": ["Against 15 barriers of small molecules on Ru, Rh, Ir and NiAl, derived from measurements (three are those of functionals that match molecular beams, one of them RPBE), the mean absolute error was 0.41 eV (46% of the mean size) in rev-vdW-DF2, 0.50 (55%) in r²SCAN+rVV10, 0.35 (39%) in optB88-vdW and 0.16 (18%) in RPBE. On average rev-vdW-DF2 put the 7 from the gas 0.56 eV (77%) too low, the 5 splittings on the surface 0.29 eV (31%) too low and the 3 recombinations 0.28 eV (22%) too high. In rev-vdW-DF2, 29 differences between them of over 0.2 eV (0.87 on average) were 58% off, and 86% had the right sign. So rev-vdW-DF2 missed our pass mark (0.2 eV and 25%, with differences under 50% off and 85% right in sign). RPBE met it. Trends between faces are barely tested. No measured case had a halogen, a precursor or a large ligand, or was on Mo or a silicide.", "That check is of clean faces. Among spectators only two values were checked, water's binding among O on Ru and CO's barrier to burning among O on Rh (with 0.44 of a layer, against the measured 0.5), and the mean absolute error was 0.18 eV (20% of the mean size) in rev-vdW-DF2, 0.33 (37%) in r²SCAN+rVV10, 0.18 (21%) in optB88-vdW and 0.27 (30%) in RPBE. These are too few for a pass.", "A lower arrangement may exist. A fragment that is no step's reactant has seldom had such a start.", "Of 161 random states and tops on covered faces, a search twice as long from another seed found one lower by over 0.1 eV for 29 (18%), by 1.12 eV at most, and only a higher one for 25. It found one for 1 of the 2 that had none.", "In 14 random cases with no spin in the narrower cells, VASP's r²SCAN+rVV10 gave the saddles' heights over their two ends within 0.008 eV of this program's on average (1.0% of their mean size), and 0.04 eV at worst."], "outcome": "The top is a saddle that was converged on DFT's forces, with a negative curvature along its mode. DFT relaxations from its two sides gave the structures before and after it. Those could stop at 0.05 eV/Å, so either may be a shelf and no true minimum.", "top_above_the_reactants_eV": {"covered": {"rev-vdW-DF2": 0.32, "r²SCAN+rVV10": 0.33, "optB88-vdW": 0.34, "RPBE": 0.43, "range": "0.11 eV, 31% of their mean size (0.02 eV without RPBE)"}, "clean": {"rev-vdW-DF2": 0.09, "r²SCAN+rVV10": 0.08, "optB88-vdW": 0.12, "RPBE": 0.18}}, "top_above_the_free_molecule_eV": {"covered": {"rev-vdW-DF2": -0.03, "r²SCAN+rVV10": -0.01, "optB88-vdW": -0.05, "RPBE": 0.41, "range": "0.46 eV, 368% of their mean size (0.04 eV without RPBE)", "signs": "differ, but only by RPBE's"}, "clean": {"rev-vdW-DF2": -0.15, "r²SCAN+rVV10": -0.16, "optB88-vdW": -0.16, "RPBE": 0.19}}, "top_above_the_products_eV": {"covered": {"rev-vdW-DF2": 1.48, "r²SCAN+rVV10": 1.59, "optB88-vdW": 1.58, "RPBE": 1.61, "range": "0.13 eV, 8% of their mean size (0.11 eV without RPBE)"}, "clean": {"rev-vdW-DF2": 1.56, "r²SCAN+rVV10": 1.75, "optB88-vdW": 1.54, "RPBE": 1.31}}, "reaction_energy_eV": {"covered": {"rev-vdW-DF2": -1.16, "r²SCAN+rVV10": -1.26, "optB88-vdW": -1.24, "RPBE": -1.18, "range": "0.10 eV, 8% of their mean size (0.10 eV without RPBE)", "signs": "agree"}, "clean": {"rev-vdW-DF2": -1.46, "r²SCAN+rVV10": -1.68, "optB88-vdW": -1.41, "RPBE": -1.14}}, "rise_of_the_top_from_the_clean_face_eV": {"rev-vdW-DF2": 0.12, "r²SCAN+rVV10": 0.15, "optB88-vdW": 0.11, "RPBE": 0.22, "range": "0.11 eV, 73% of their mean size (0.04 eV without RPBE)", "signs": "agree"}, "rates": {"about": "By transition-state theory, at kT/h over the highest in free energy of the top and the two sides, with no tunnelling, diffusion or count of equivalent paths. Where two fragments meet, a constant is per site, and is to be multiplied by both coverages. The adsorbate's atoms vibrate harmonically on a rigid slab, with imaginary modes and those under 50 cm⁻¹ raised to that, which understates the entropy of what is loosely bound. They leave out the layer's own vibrations and the entropy of its arrangements.", "°C": [200, 300, 400], "forward": {"rev-vdW-DF2_zero_point_change_to_the_top_eV": -0.11, "rev-vdW-DF2_prefactor_over_the_top_at_300_°C_per_s": "1.4e+12", "log10_rate_constant_per_s": {"rev-vdW-DF2": [9.9, 10.3, 10.6], "r²SCAN+rVV10": [9.8, 10.2, 10.5], "optB88-vdW": [9.7, 10.1, 10.4], "RPBE": [8.7, 9.4, 9.8], "range": [1.2, 0.9, 0.8], "range_without_RPBE": [0.2, 0.2, 0.2]}}, "backward": {"rev-vdW-DF2_zero_point_change_to_the_top_eV": -0.11, "rev-vdW-DF2_prefactor_over_the_top_at_300_°C_per_s": "9.5e+12", "log10_rate_constant_per_s": {"rev-vdW-DF2": [-1.7, 0.9, 2.7], "r²SCAN+rVV10": [-2.9, -0.1, 1.9], "optB88-vdW": [-2.8, 0.0, 2.0], "RPBE": [-3.1, -0.2, 1.8], "range": [1.4, 1.1, 0.9], "range_without_RPBE": [1.2, 1.0, 0.8]}}, "from_the_gas": {"about": "Of an ideal gas that is trapped at every collision, and then either leaves or takes this step, on 15 sites a nm². It assumes a free way to where the path begins, which may be a ready hole in the layer, so the real chance may be orders of magnitude lower.", "collisions_per_site_and_s_at_10_Pa": [13000.0, 12000.0, 11000.0], "log10_chance_per_collision_if_the_way_in_is_free": {"rev-vdW-DF2": [-1.3, -1.4, -1.4], "r²SCAN+rVV10": [-1.5, -1.5, -1.6], "optB88-vdW": [-1.1, -1.3, -1.3], "RPBE": [-6.0, -5.3, -4.7], "range": [4.9, 4.0, 3.4], "range_without_RPBE": [0.4, 0.2, 0.3]}}}, "in_rev-vdW-DF2": {"apart": {"HCl*": "no bond to the slab", "Cl*": "Cl to 1 Si", "H*": "H to 1 Si"}, "along_the_path": {"before": {"eV_against_the_top_on_the_structures_mesh": -0.23, "parting_Cl1–H2_Å": 1.3, "bonded": "no bond to the slab"}, "top": {"eV_against_the_top_on_the_structures_mesh": 0.0, "parting_Cl1–H2_Å": 1.52, "bonded": "Cl to 1 Si; H to 1 Si"}, "after": {"eV_against_the_top_on_the_structures_mesh": -1.21, "parting_Cl1–H2_Å": 3.09, "bonded": "Cl to 1 Si; H to 1 Si and 1 Ta"}}, "at_the_top": {"bonds_to_the_slab_Å": {"Cl1–Si(s)": [2.56], "H2–Si(s)": [1.91]}, "own_bonds_Å": {"Cl1–H2": 1.52}, "bader_charge_e": -0.27, "bader_charges_e": {"Cl1": -0.43, "H2": 0.16}, "work_function_eV": {"the_layer_alone": 4.99, "with_it": 5.11}, "wavenumbers_cm-1": "600i 46 116 311 470 815", "to_the_nearest_spectators_Å": ["Cl1–Cl(l) 3.83", "Cl1–Cl(l) 4.21", "Cl1–Cl(l) 4.48"], "structure_Å": "Cl1 0.00 0.00 2.04; H2 0.79 0.57 0.87; Si(s) -1.36 -0.09 -0.13; Si(s) 1.37 1.33 -0.78; Cl(l) 3.55 -1.02 1.02; Cl(l) 2.54 3.36 2.05; Cl(l) -4.20 1.43 1.42"}}, "doubts": ["The barrier to getting through the layer from the gas has no estimate here, and may be what limits this step."], "run_times": ["a search for a fragment's layers with the learned potential PET-MAD (108 atoms): 3,490 s on 16 vCPUs (AMD EPYC).", "anneals by molecular dynamics, and relaxations with a learned potential, and not DFT (95 atoms): 142 s on one shared H100.", "relaxations with a learned potential, and not DFT (95 atoms): 2 s on one shared H100.", "rev-vdW-DF2 relaxation of a slab in our DFT code, 5 runs (95 atoms): 87 to 233 s each on 16 vCPUs (AMD EPYC).", "rev-vdW-DF2 single point on a slab in our DFT code, with a search for lower electronic states, 3 runs (95 to 97 atoms): 34 to 480 s each on 16 vCPUs (AMD EPYC).", "a search for a fragment's poses with the learned potential PET-MAD (89 atoms): 160 s on 16 vCPUs (AMD EPYC).", "a search for a step's saddles with the learned potential PET-MAD, 2 runs (89 to 97 atoms): 1,610 to 1,700 s each on 16 vCPUs (AMD EPYC, Intel Xeon).", "a search for a fragment's poses among spectators with the learned potential PET-MAD (97 atoms): 252 s on 16 vCPUs (AMD EPYC).", "rev-vdW-DF2 search for a saddle and its ends in our DFT code, with the learned potential PET-MAD choosing the steps (97 atoms): 1,076 s on 16 vCPUs (AMD EPYC).", "r²SCAN+rVV10 single point on a slab in our DFT code, with a search for lower electronic states, 2 runs (95 to 97 atoms): 240 to 271 s each on 16 vCPUs (AMD EPYC, Intel Xeon).", "optB88-vdW single point on a slab in our DFT code, with a search for lower electronic states, 2 runs (95 to 97 atoms): 96 to 100 s each on 16 vCPUs (AMD EPYC).", "RPBE single point on a slab in our DFT code, with a search for lower electronic states, 2 runs (95 to 97 atoms): 75 to 117 s each on 16 vCPUs (AMD EPYC, Intel Xeon).", "rev-vdW-DF2 force constants of an adsorbate by finite differences in our DFT code (97 atoms): 289 s on 16 vCPUs (AMD EPYC)."]}